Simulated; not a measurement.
{"formula": "Y6Si2SbSe3", "space_group": "C2/m", "property": "Mössbauer parameters", "of": {"nucleus": "121Sb"}, "method": {"name": "r²SCAN+rVV10", "program": "dft", "known_error": "In our tests its isomer shifts missed 16 measured ones by 0.5 mm/s on average, and its quadrupole couplings missed 83 measured ones of various elements, three of them Sb's, by 10% in the median."}, "notes": ["The parameters are for atoms at rest. Velocities are for the γ ray of 37.13 keV. The coupling is eQVzz, for the ground level's tabulated quadrupole moment Q of −543 mb (Stone, IAEA, INDC(NDS)-0833, 2021).", "The isomer shift is against InSb, from the density at the nucleus by a straight line that is fitted to the measured shifts of 16 sites. In our tests that line put InSb itself at +0.47 mm/s, and not at zero. How well it ranks similar crystals hasn't been tested.", "Spin–orbit coupling is left out, which can move the gradients at and beside Sb. In our tests it moved some heavy elements' by next to nothing, and Bi's in Bi₂Se₃ by over half."], "caution": "Some of these results are doubtful; see the notes after them.", "values": {"sites": {"Sb": {"isomer_shift_mm_per_s": 1.57, "quadrupole_coupling_mm_per_s": -0.76, "Vzz_1e21_V_per_m2": 1.73, "asymmetry": 0.01, "Vzz_axis": "at 57° to its shortest bond (to Y)"}}}, "structure": {"cell": {"a": 18.11, "b": 4.145, "c": 8.327, "beta": 103.09}, "sites": [["Y", "4i", 0.1706, 0, 0.1003], ["Y", "4i", 0.1711, 0, 0.5762], ["Y", "4i", 0.4934, 0, 0.74], ["Si", "4i", 0.3329, 0, 0.665], ["Sb", "2a", 0, 0, 0], ["Se", "2c", 0, 0, 0.5], ["Se", "4i", 0.3357, 0, 0.166]], "relaxed_in": "r²SCAN+rVV10", "starting_structure": "a calculated one from the Alexandria database"}, "ground_state": {"method": "r²SCAN+rVV10", "program": "dft", "energy_above_hull_meV_per_atom": 30, "magnetic_order": "none"}, "notes_on_the_results": {"notes": ["At Sb, a coarser mesh of k-points changes the quadrupole coupling by 0.10 mm/s.", "By Löwdin's projections, Sb's valence shell holds 1.48 s and 3.98 p electrons, of which the p orbital along the axis of Vzz holds 1.34 electrons, and the two across it 1.32 each on average. These counts move charge from anions to cations, so they compare only between sites with like neighbours, and to about 0.03 electron. In our tests an imbalance of under 0.2 electron followed the gradient poorly. In a few test crystals an s electron was worth about −19 mm/s of shift, and a p electron +1."]}, "run_times": {"this_property": ["r²SCAN+rVV10 single point with electric field gradients, 2 runs (12 atoms): 16 s (288 k-points) and 27 s (648 k-points) on 16 vCPUs (AMD EPYC).", "r²SCAN+rVV10 single point (12 atoms, 288 k-points): 18 s on 16 vCPUs (AMD EPYC).", "Together these used 16 vCPU-minutes."]}}